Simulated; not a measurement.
{"material": "amorphous SiO₂/largely crystalline HfO₂ with an oxide layer of Nb, at 3.6×10¹⁴ cations/cm²", "family": "thinner and thicker dipole layers between amorphous silica and largely crystalline hafnia", "design": {"dopant": "Nb", "codopant": null, "share": 50, "cations": 4}, "added_cations_1e14_per_cm2": {"Nb": 3.63}, "method": "Learned potentials made this structure. NEP89 quenched the two films, and PET-MAD relaxed them, and then, with every mass set to 25 u, melted the middle of the stack at 5000 K, held it at 3200 K for 4.5 ps, cooled it to 1400 K in 9 ps and then to 100 K, and relaxed it. r²SCAN at 500 eV (PAW, Γ point, dipole correction) then relaxed it for up to 12 steps, towards 0.12 eV/Å. Atoms tagged 0 stayed where the potentials put them, and those tagged 2 moved as one body. The undoped stacks' and crystalline oxides' values were calculated beforehand in the DFT code, with the same PAW files. A threshold shift is the vacuum step of a blank, which is the same stack with a layer of HfO₂, less this stack's. The blank's layer has as many cations as this one. What HSE06 adds to the blank is taken from a blank with eight. No cell was tested for whether bonds still join the silica to the hafnia.", "check_against_measurements": "At this dose the method failed its check. With La, Al and Y, mean shifts from the blank were 0.165 V off, where predicting no shift gives 0.166, though the three came out in the measured order. From the stack with no layer, which wasn't the check's zero, they were 0.05 V off. The measured values were interpolated or scaled from other doses, and the other elements and quantities are unchecked at this one. No measured shift was compared for Nb.", "limits": "There is no silicon channel, gate metal or fixed charge, and the layer was put at the interface by hand. The potentials have no explicit long-range electrostatics. PET-MAD's energies favour large dipoles more than r²SCAN's do, so it probably exaggerates differences between layers. The slab's free faces can set its gap. The melt's height is fixed by an assumed volume for each oxide, which the added thickness mostly repeats.", "note": "This is one small glass. Its step scatters from glass to glass by 0.6 to 1.2 V, depending on the layer, so only the mean of many is a prediction. A state's shares are as the DFT code divides it among the atoms, and another division would give other shares.", "zero_of_the_shifts": "The blank only adds HfO₂ to HfO₂, which should shift nothing, yet its vacuum step lies 0.21 ± 0.05 V from that of the stack with no layer, for an unknown cause. So the zero of these shifts is unsure by about that much, and those from the blank were mostly more negative than the measured ones.", "threshold_shift_of_all_cells_V": {"mean": -0.245, "standard_error": 0.067, "cells": 128, "mean_from_the_stack_with_no_layer": -0.032}, "r2SCAN": {"vacuum_step_hafnia_less_silica_eV": -0.371, "slab_gap_eV": 3.214, "highest_filled_state_shares": {"Si": 0.0, "O": 0.95, "Hf": 0.05, "Nb": 0.0}, "lowest_empty_state_shares": {"Si": 0.01, "O": 0.31, "Hf": 0.02, "Nb": 0.66}, "threshold_shift_V": -1.793, "largest_force_left_eV_per_angstrom": 0.119, "dopants": {"Nb": {"effective_coordination_number": 4.25, "oxygen_bond_angstrom": 1.896, "share_of_its_oxygens_on_Si": 0.29, "share_of_its_oxygens_on_Hf": 0.36}}, "Si_O_Si_bridges": 46, "oxygens_on_one_Si": 4, "O_O_bonds": 0}, "structure_from_the_learned_potentials": {"cell_angstrom": [10.5, 10.5, 28.0], "elements": "Si Si O O Si O Si O O O O O Si O O O Si O O O O Si O O Si O O O O O Si O O O O O O Si O O Si O O O Si O O O O O O Si O Si O O O Si O Si Si O Si Si Si Si Si O Si O Si O O O O Hf O Hf O O Hf O O Hf Hf Hf O Hf Hf O Hf O O O O O O O O Hf Hf O O O Hf Hf O Hf O O O O O Hf O O Hf Hf O O O Hf O O O O O Hf O O O Hf Hf O O O O Hf Hf Hf O O O O Nb O O O O Nb Nb O O O O O Nb O", "tags": "11101100101010010100111100111001100011101110011100100000011110100000011022212222111112112111122221212221221222112112221111211121112221221121212111111111111111", "positions_angstrom": [[0.44, 7.767, 10.619], [10.238, 4.881, 10.991], [9.537, 7.698, 9.794], [8.092, 8.083, 7.591], [0.235, 2.908, 8.863], [0.169, 8.717, 11.892], [3.524, 4.917, 7.616], [3.116, 3.634, 6.672], [2.663, 10.368, 10.444], [4.098, 6.416, 5.124], [4.227, 3.353, 11.29], [0.769, 2.7, 5.695], [2.545, 0.281, 11.986], [2.774, 8.664, 6.094], [2.64, 6.227, 7.257], [7.78, 1.658, 9.485], [5.498, 5.743, 5.756], [0.271, 4.384, 9.534], [1.29, 6.825, 5.168], [4.812, 10.078, 5.688], [4.248, 8.182, 9.635], [4.568, 4.648, 10.406], [1.651, 8.244, 9.599], [4.09, 0.994, 12.076], [6.309, 0.128, 5.882], [5.06, 5.32, 7.263], [5.452, 8.444, 11.895], [4.386, 6.05, 11.187], [3.52, 4.597, 9.181], [6.863, 2.955, 7.326], [2.055, 2.389, 6.651], [5.237, 1.766, 9.387], [4.842, 9.301, 17.454], [10.346, 6.828, 7.51], [1.585, 2.335, 8.209], [8.13, 5.674, 8.604], [9.011, 1.467, 11.975], [7.75, 1.112, 11.022], [6.422, 1.792, 11.742], [6.619, 6.899, 5.7], [10.492, 2.052, 11.628], [10.482, 1.84, 10.025], [6.638, 6.95, 10.24], [3.594, 10.123, 8.123], [2.75, 7.057, 5.863], [8.604, 5.116, 11.048], [6.159, 4.456, 10.023], [7.463, 10.018, 10.958], [6.418, 1.572, 5.123], [9.166, 7.465, 5.268], [0.061, 3.642, 12.004], [3.431, 10.082, 6.517], [10.021, 4.987, 5.758], [7.791, 7.989, 5.983], [2.642, 0.963, 6.153], [6.151, 4.342, 5.149], [6.517, 0.387, 7.467], [5.148, 7.405, 10.72], [2.321, 8.869, 16.734], [3.002, 9.196, 9.392], [4.978, 1.959, 10.999], [9.66, 3.036, 7.678], [7.39, 5.515, 10.029], [9.029, 7.041, 8.43], [10.364, 6.546, 5.898], [6.956, 3.012, 5.692], [6.589, 1.735, 8.353], [8.534, 3.008, 5.296], [9.867, 3.431, 6.104], [0.577, 6.244, 11.262], [6.928, 9.065, 12.162], [7.341, 9.453, 5.43], [6.148, 7.54, 22.871], [8.54, 9.289, 20.864], [3.34, 0.54, 22.818], [5.767, 4.022, 17.644], [5.819, 2.29, 21.06], [9.957, 0.536, 21.349], [6.147, 0.54, 22.871], [3.29, 9.291, 20.861], [0.544, 7.471, 17.426], [1.689, 2.47, 17.189], [1.922, 4.074, 19.094], [3.074, 2.285, 18.713], [0.514, 4.107, 17.65], [7.291, 9.289, 22.448], [1.914, 7.592, 18.895], [8.317, 2.345, 18.769], [4.706, 7.54, 21.344], [10.137, 9.339, 17.367], [3.24, 9.258, 18.694], [9.11, 10.098, 14.131], [7.233, 0.531, 19.034], [5.819, 5.789, 21.059], [3.29, 2.291, 20.862], [0.898, 0.537, 22.874], [3.29, 5.793, 20.862], [7.172, 4.091, 19.111], [8.588, 4.041, 22.823], [8.317, 5.835, 18.699], [2.043, 5.787, 22.449], [6.147, 4.041, 22.873], [0.568, 9.288, 21.061], [8.692, 7.815, 15.162], [7.292, 5.789, 22.449], [2.043, 2.288, 22.449], [9.753, 5.813, 17.256], [7.292, 2.289, 22.449], [0.898, 4.038, 22.877], [3.338, 4.04, 22.817], [4.442, 7.463, 19.173], [4.452, 5.72, 17.244], [8.54, 2.291, 20.865], [5.692, 7.346, 17.418], [0.836, 8.187, 14.706], [3.34, 7.54, 22.82], [9.955, 7.538, 21.349], [4.706, 4.041, 21.345], [9.735, 0.625, 19.176], [9.699, 4.075, 19.218], [7.511, 9.593, 16.993], [3.058, 5.791, 18.727], [0.568, 5.788, 21.062], [8.031, 8.026, 12.668], [1.713, 5.733, 17.134], [9.735, 7.534, 19.158], [0.567, 2.288, 21.064], [5.826, 0.648, 17.602], [4.506, 2.295, 17.316], [1.985, 0.423, 18.643], [0.899, 7.538, 22.874], [2.044, 9.286, 22.448], [9.955, 4.037, 21.35], [9.69, 2.426, 17.244], [8.589, 7.54, 22.824], [8.589, 0.538, 22.822], [4.441, 4.042, 19.212], [8.548, 9.322, 18.741], [4.707, 0.541, 21.346], [0.418, 0.806, 17.414], [5.818, 9.291, 21.058], [6.97, 2.401, 17.265], [8.54, 5.792, 20.864], [6.943, 5.673, 17.165], [7.321, 9.137, 15.179], [1.302, 1.309, 12.23], [6.559, 10.037, 13.425], [4.423, 0.569, 19.23], [5.969, 7.946, 15.44], [2.126, 9.708, 15.029], [9.762, 8.529, 13.648], [2.495, 9.608, 13.059], [0.901, 0.443, 15.424], [5.329, 2.769, 14.254], [7.228, 7.643, 18.747], [6.216, 0.479, 15.563], [5.211, 1.068, 14.084], [3.628, 0.453, 14.933]]}, "structure_after_r2SCAN": {"cell_angstrom": [10.5, 10.5, 28.0], "elements": "Si Si O O Si O Si O O O O O Si O O O Si O O O O Si O O Si O O O O O Si O O O O O O Si O O Si O O O Si O O O O O O Si O Si O O O Si O Si Si O Si Si Si Si Si O Si O Si O O O O Hf O Hf O O Hf O O Hf Hf Hf O Hf Hf O Hf O O O O O O O O Hf Hf O O O Hf Hf O Hf O O O O O Hf O O Hf Hf O O O Hf O O O O O Hf O O O Hf Hf O O O O Hf Hf Hf O O O O Nb O O O O Nb Nb O O O O O Nb O", "tags": "11101100101010010100111100111001100011101110011100100000011110100000011022212222111112112111122221212221221222112112221111211121112221221121212111111111111111", "positions_angstrom": [[0.528, 7.786, 10.616], [10.271, 4.925, 10.978], [9.619, 7.72, 9.772], [8.092, 8.083, 7.591], [0.241, 2.93, 8.862], [0.411, 8.728, 11.923], [3.524, 4.917, 7.616], [3.116, 3.634, 6.672], [2.643, 10.437, 10.499], [4.098, 6.416, 5.124], [4.268, 3.452, 11.295], [0.769, 2.7, 5.695], [2.634, 0.432, 12.028], [2.774, 8.664, 6.094], [2.64, 6.227, 7.257], [7.796, 1.65, 9.466], [5.498, 5.743, 5.756], [0.276, 4.412, 9.513], [1.29, 6.825, 5.168], [4.812, 10.078, 5.688], [4.403, 8.43, 9.884], [4.59, 4.754, 10.416], [1.768, 8.249, 9.608], [4.175, 1.096, 12.056], [6.309, 0.128, 5.882], [5.06, 5.32, 7.263], [5.727, 8.391, 12.154], [4.446, 6.161, 11.196], [3.533, 4.663, 9.194], [6.863, 2.955, 7.326], [2.055, 2.389, 6.651], [5.262, 1.822, 9.394], [5.438, 9.989, 17.671], [10.346, 6.828, 7.51], [1.585, 2.335, 8.209], [8.13, 5.674, 8.604], [9.044, 1.531, 11.966], [7.786, 1.151, 11.019], [6.487, 1.893, 11.738], [6.619, 6.899, 5.7], [10.527, 2.118, 11.635], [10.5, 1.878, 10.035], [6.724, 7.02, 10.28], [3.594, 10.123, 8.123], [2.75, 7.057, 5.863], [8.64, 5.159, 11.045], [6.172, 4.533, 10.019], [7.489, 10.062, 11.025], [6.418, 1.572, 5.123], [9.166, 7.465, 5.268], [0.087, 3.704, 12.004], [3.431, 10.082, 6.517], [10.021, 4.987, 5.758], [7.791, 7.989, 5.983], [2.642, 0.963, 6.153], [6.151, 4.342, 5.149], [6.517, 0.387, 7.467], [5.291, 7.519, 10.879], [2.855, 9.43, 16.936], [3.071, 9.271, 9.476], [5.026, 2.061, 11.012], [9.66, 3.036, 7.678], [7.417, 5.564, 10.049], [9.029, 7.041, 8.43], [10.364, 6.546, 5.898], [6.956, 3.012, 5.692], [6.589, 1.735, 8.353], [8.534, 3.008, 5.296], [9.867, 3.431, 6.104], [0.642, 6.261, 11.238], [7.161, 9.148, 12.345], [7.341, 9.453, 5.43], [6.833, 8.232, 23.114], [9.226, 9.981, 21.107], [4.026, 1.232, 23.062], [6.436, 4.714, 17.902], [6.504, 2.982, 21.303], [10.643, 1.228, 21.592], [6.833, 1.233, 23.115], [3.976, 9.983, 21.105], [1.181, 8.13, 17.714], [2.343, 3.12, 17.435], [2.596, 4.734, 19.334], [3.749, 2.952, 18.949], [1.184, 4.77, 17.902], [7.977, 9.981, 22.692], [2.584, 8.277, 19.174], [8.978, 3.007, 19.0], [5.391, 8.232, 21.588], [10.722, 9.994, 17.612], [3.886, 9.934, 18.95], [9.513, 10.43, 14.113], [7.884, 1.185, 19.169], [6.504, 6.481, 21.302], [3.975, 2.983, 21.105], [1.584, 1.229, 23.118], [3.975, 6.485, 21.106], [7.845, 4.752, 19.35], [9.274, 4.733, 23.066], [8.988, 6.509, 18.959], [2.729, 6.479, 22.693], [6.833, 4.733, 23.116], [1.254, 9.981, 21.305], [9.058, 8.225, 15.276], [7.978, 6.481, 22.693], [2.729, 2.98, 22.693], [10.396, 6.475, 17.503], [7.978, 2.981, 22.693], [1.583, 4.73, 23.121], [4.024, 4.732, 23.061], [5.115, 8.157, 19.424], [5.11, 6.407, 17.513], [9.225, 2.983, 21.108], [6.343, 8.037, 17.704], [1.143, 8.621, 15.013], [4.025, 8.232, 23.064], [10.641, 8.23, 21.593], [5.392, 4.733, 21.588], [10.399, 1.308, 19.409], [10.372, 4.748, 19.46], [8.076, 10.181, 17.143], [3.718, 6.47, 18.987], [1.253, 6.48, 21.306], [8.4, 8.249, 12.782], [2.366, 6.411, 17.42], [10.396, 8.203, 19.416], [1.253, 2.98, 21.308], [6.45, 1.34, 17.739], [5.146, 2.987, 17.508], [2.649, 1.073, 18.858], [1.585, 8.23, 23.118], [2.73, 9.979, 22.692], [10.641, 4.73, 21.594], [10.346, 3.087, 17.482], [9.274, 8.232, 23.067], [9.275, 1.23, 23.065], [5.113, 4.71, 19.454], [9.164, 10.0, 18.967], [5.393, 1.233, 21.59], [1.07, 1.465, 17.64], [6.504, 9.983, 21.302], [7.622, 3.08, 17.472], [9.225, 6.484, 21.108], [7.597, 6.37, 17.442], [7.808, 9.677, 15.356], [1.362, 1.436, 12.235], [6.858, 10.232, 13.541], [5.109, 1.274, 19.443], [6.45, 8.525, 15.688], [2.465, 10.114, 15.21], [10.128, 8.801, 13.771], [2.606, 9.882, 13.217], [1.39, 0.99, 15.636], [5.451, 3.071, 14.071], [7.892, 8.332, 19.022], [6.735, 1.096, 15.614], [5.594, 1.369, 14.115], [4.086, 0.661, 14.969]]}, "run_times": ["melt and quench of 2 cells with the learned potential PET-MAD, 64 runs (158 atoms): 1,985 to 5,702 s each on 4 vCPUs (AMD EPYC, Intel Xeon).", "r²SCAN relaxation, 128 runs (158 atoms): 85 to 743 s each on 16 vCPUs (AMD EPYC, Intel Xeon).", "HSE06 single point, 4 runs (158 atoms): 402 to 542 s each on 16 vCPUs (AMD EPYC)."]}